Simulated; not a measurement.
{"formula": "La2Rh3AuSb4", "space_group": "P-4m2", "property": "plasma frequency and Fermi velocity", "method": {"name": "r²SCAN", "program": "The DFT code and BoltzTraP2 26.3.1", "known_error": "In our tests on 28 metals, its plasma frequencies missed the measured ones by 13% in the median and were mostly too high, most of all in the magnets Fe and FeSn, at 1.7 and 2.6 times the measured."}, "notes": ["BoltzTraP2 interpolated the bands from 1470 irreducible k-points. The sums over the Fermi surface are at 300 K, without spin–orbit coupling. The plasma frequency is Drude's, unscreened. All electrons are taken to have one mean free path λ, which isn't calculated. Correlations that make electrons heavier are left out."], "structure": {"cell": {"a": 4.631, "c": 10.452}, "sites": [["La", "2g", 0, 0.5, 0.2487], ["Rh", "1a", 0, 0, 0], ["Rh", "2g", 0, 0.5, 0.6155], ["Au", "1b", 0.5, 0.5, 0], ["Sb", "1c", 0.5, 0.5, 0.5], ["Sb", "1d", 0, 0, 0.5], ["Sb", "2g", 0, 0.5, 0.8624]], "relaxed_in": "r²SCAN", "starting_structure": "a calculated one from the Alexandria database"}, "values": {"plasma_frequency_eV": 3.81, "rms_fermi_velocity_1e5_m_per_s": 5.67, "resistivity_times_mean_free_path_1e-16_ohm_m2": 20.3, "lowest_plasma_frequency_eV": 2.46, "highest_plasma_frequency_eV": 4.32, "resistivity_times_mean_free_path_along_best_axis_1e-16_ohm_m2": 15.7, "resistivity_times_mean_free_path_along_worst_axis_1e-16_ohm_m2": 48.7}, "ground_state": {"method": "r²SCAN", "program": "dft", "energy_above_hull_meV_per_atom": 38, "magnetic_order": "none"}, "notes_on_the_results": {"notes": ["The plasma frequency is 4.32 eV in the ab plane and 2.46 along c, with a root mean square of 3.81. On their own k-mesh, these sums have 0.39 states per eV and atom at the Fermi level.", "The resistivity times λ is 15.7 × 10⁻¹⁶ Ω m² in the ab plane and 48.7 along c, with a harmonic mean of 20.3."]}, "run_times": {"this_property": ["r²SCAN single point with band energies (10 atoms, 196 k-points, bands at 40 k-points): 32 s on 4 vCPUs (AMD EPYC).", "r²SCAN single point with band energies, 9 runs (10 atoms, 196 k-points): from 15 s (bands at 105 k-points) to 46 s (bands at 594 k-points) on 16 vCPUs (AMD EPYC), summing to 5.2 min.", "BoltzTraP2, band interpolation and Boltzmann transport, 5 runs (10 atoms, 6 bands): from 3 s (40 irreducible k-points) to 15 s (1,470 irreducible k-points) on 4 vCPUs (Intel Xeon), summing to 29 s.", "Together these used 88 vCPU-minutes."]}}